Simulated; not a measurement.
{"series": "CHNHC*, on the clean faces of conductors", "what_changes": "the face", "about": "These values are gathered from the members' own records, and the series may have further members that aren't given here. A pair of members is compared in the methods that have both. The methods disagree on it if two put it in opposite orders, each by more than any stated margin, and it's otherwise too close to tell if one is within that margin. Signs are counted likewise. A percentage is null where the mean size is within the margin. Agreement between methods doesn't show that they're right.", "quantities": [{"quantity": "the energy of 2 CH4(g) + NH3(g) → CHNHC* + 4.5 H2(g), in eV", "methods_and_checks": ["Plane-wave PAW DFT. rev-vdW-DF2 made the structures and vibrations, from starts that learned potentials proposed, and r²SCAN+rVV10, optB88-vdW and RPBE are single points on those structures. optB88-vdW is close kin to rev-vdW-DF2, so their agreement shows little, and RPBE has no dispersion, so it binds large fragments too weakly. A star marks what is adsorbed. Each fragment is alone in its cell on a clean face, where a film that grows is crowded and rough. Energies are electronic, with no zero-point energy unless they say so. Against 9 binding energies of H, O and small molecules on Ru, Rh and Ir, derived from measurements, the mean absolute error was 0.33 eV (29% of the mean size) in rev-vdW-DF2, 0.49 (43%) in r²SCAN+rVV10, 0.33 (29%) in optB88-vdW and 0.29 (25%) in RPBE. In rev-vdW-DF2, all of them were too strong. RPBE's error is mostly that of NH₃ and two alkanes, which it binds too weakly or not at all. In rev-vdW-DF2, 7 differences between them of over 0.2 eV (0.61 on average) were 25% off, and 100% had the right sign. So rev-vdW-DF2 missed our pass mark (0.2 eV and 25%, with differences under 50% off and 85% right in sign). Trends between faces are barely tested. No measured case had a halogen, a precursor or a large ligand, or was on Mo or a compound."], "members": [{"member": "CoSi₂(110)", "rev-vdW-DF2": 2.98, "r²SCAN+rVV10": 3.24, "optB88-vdW": 2.99, "RPBE": 4.07}, {"member": "Ir(111)", "rev-vdW-DF2": 2.66, "r²SCAN+rVV10": 2.89, "optB88-vdW": 2.75, "RPBE": 3.71}, {"member": "Ni(111)", "rev-vdW-DF2": 3.41, "r²SCAN+rVV10": 3.95, "optB88-vdW": 3.48, "RPBE": 4.65}, {"member": "Ru(10-11)", "rev-vdW-DF2": 1.97, "r²SCAN+rVV10": 2.22, "optB88-vdW": 2.16, "RPBE": 3.23}], "agreement": {"margin": 0.05, "all methods but RPBE": {"on_each_member's_sign": {"agree": 4, "disagree": 0}, "on_each_pair's_order": {"agree": 6, "disagree": 0}}, "all methods": {"on_each_member's_sign": {"agree": 4, "disagree": 0}, "on_each_pair's_order": {"agree": 6, "disagree": 0}}, "r²SCAN+rVV10 against rev-vdW-DF2": {"on_each_member's_sign": {"agree": 4, "disagree": 0}, "on_each_pair's_order": {"agree": 6, "disagree": 0}, "mean_difference": 0.32, "mean_absolute_difference_as_percent_of_the_mean_size": 11.6, "mean_absolute_difference_in_changes_between_members_as_percent_of_their_mean_size": 20.3}, "optB88-vdW against rev-vdW-DF2": {"on_each_member's_sign": {"agree": 4, "disagree": 0}, "on_each_pair's_order": {"agree": 6, "disagree": 0}, "mean_difference": 0.09, "mean_absolute_difference_as_percent_of_the_mean_size": 3.3, "mean_absolute_difference_in_changes_between_members_as_percent_of_their_mean_size": 12.1}, "RPBE against rev-vdW-DF2": {"on_each_member's_sign": {"agree": 4, "disagree": 0}, "on_each_pair's_order": {"agree": 6, "disagree": 0}, "mean_difference": 1.16, "mean_absolute_difference_as_percent_of_the_mean_size": 42.1, "mean_absolute_difference_in_changes_between_members_as_percent_of_their_mean_size": 16.8}}}]}